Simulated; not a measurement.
{"formula": "CuMnGaSe3", "space_group": "Cm", "property": "magnetic ordering temperature, exchange couplings and magnons", "method": {"name": "r²SCAN linear response, with a classical Monte Carlo", "program": "The DFT code and UppASD 6.0.2"}, "notes": ["The spins are turned slightly, with all the electrons free to relax, and the energy is mapped on E = −Σ J e·e over pairs of unit vectors, so a positive J favours parallel spins.", "The magnons are from linear spin-wave theory without anisotropy.", "The Curie–Weiss temperature is much rougher than an ordering temperature, and can have the wrong sign where couplings compete.", "A coupling's neighbours are the number of such pairs that an atom of its first site has, on average.", "With the same couplings, quantum spins S would have mean-field and Curie–Weiss temperatures (S + 1)/S times as large as these classical ones.", "The remaining notes are on the crystal's structure and ground state.", "r²SCAN can choose the wrong magnetic order, or give one to a crystal that really has none."], "caution": "Some of these results are doubtful; see the notes after them.", "structure": {"cell": {"a": 13.312, "b": 3.984, "c": 5.724, "beta": 115.42}, "sites": [["Cu", "2a", 0, 0, 0], ["Mn", "2a", 0.3331, 0, 0.3249], ["Ga", "2a", 0.6611, 0, 0.6381], ["Se", "2a", 0.1585, 0, 0.8938], ["Se", "2a", 0.5013, 0, 0.2332], ["Se", "2a", 0.8334, 0, 0.5933]], "relaxed_in": "r²SCAN", "starting_structure": "a calculated one, made by putting other elements into a structure from the Materials Project or the Crystallography Open Database and relaxing it with the learned potential PET-OMat"}, "values": {"neel_temperature_K": 33, "mean_field_temperature_K": 161, "curie_weiss_temperature_K": -180, "model_keeps_the_order": true, "magnon_bandwidth_meV": 18, "fastest_magnon_speed_km_per_s": 11, "slowest_magnon_speed_km_per_s": 1.5, "mean_spins_with_what_they_induce_μB": {"Mn": 4.93}, "chief_couplings": [{"pair": "Mn–Mn", "distance_Å": 3.98, "neighbours": 2, "spins": "opposed", "J_meV": -20.3}, {"pair": "Mn–Mn", "distance_Å": 6.95, "neighbours": 4, "spins": "half opposed", "J_meV": -0.47}, {"pair": "Mn–Mn", "distance_Å": 6.95, "neighbours": 4, "spins": "half opposed", "J_meV": -0.31}, {"pair": "Mn–Mn", "distance_Å": 6.97, "neighbours": 4, "spins": "opposed", "J_meV": -0.38}]}, "ground_state": {"method": "r²SCAN", "program": "dft", "energy_above_hull_meV_per_atom": 22, "magnetic_order": "antiferromagnetic"}, "notes_on_the_results": {"notes": ["In this calculation it is an insulator.", "All of one atom's couplings add up to: Mn +41.6 meV. In such a sum each counts as positive where it favours this order. The model fades them out between 7 and 14 Å, and each sum is of the faded ones, though the chief couplings are given whole. In the model, parallel spins lie 44 meV per spin above this order, with the structure held.", "In the model this order is stable against every small turn, so no spiral, canting or other order lies lower.", "In one direction its order has next to no stiffness, since its layers or chains are hardly coupled or since couplings cancel, and a lone layer or chain of such spins never quite orders. So the Monte Carlo's figure is only an estimate: the temperature at which the order spreads across the finite sample that was simulated, or across one of its layers. Whether and where the real crystal orders would depend on its anisotropy and on quantum fluctuations, which are left out.", "The response is on a k-mesh of 120 points, with a smearing of 0.05 eV.", "For Cr, Mn, Fe and Ni, r²SCAN's couplings are usually too strong (judging by Alaei et al., arXiv:2504.15764). Classical spins order too low, which partly hides that in the temperature.", "The remaining notes are on the crystal's structure and ground state.", "Without a U, the gap in r²SCAN of a compound with moments on an open d shell can be several times too narrow."]}, "run_times": {"this_property": ["r²SCAN single point (12 atoms, 60 k-points, spin-polarised, light settings): 10 s on 16 vCPUs (AMD EPYC).", "r²SCAN single point with exchange couplings (12 atoms, 120 k-points, spin-polarised): 6.6 min on 16 vCPUs (Intel Xeon).", "UppASD, classical Heisenberg Monte Carlo temperature scan with the model's ground state and spin waves (2 spins and 88 couplings per cell, supercells of some thousands of spins): 84 s on 2 vCPUs (AMD EPYC).", "Together these used 1.8 vCPU-hours."]}}